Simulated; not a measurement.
{"formula": "FePt4Cu3", "space_group": "P4/mmm", "property": "Bader charges", "method": {"name": "r²SCAN, with Bader's analysis of the density", "program": "our DFT code", "known_error": "In our tests on over 100 crystals, our DFT code's and VASP's mean charges of an element differed by 0.01 e in the median, and by about 0.3 e at most, in perchlorates, where our DFT code's match a calculation with all the electrons."}, "notes": ["A Bader charge is not an oxidation state: in a salt it's usually smaller, and in an alloy it also counts how the atoms share the space.", "Our own script averages the atoms' charges, and gives any maximum of the density on a bond between two like atoms of a non-metal or metalloid to those atoms.", "Electrons between the atoms, as in an electride, count as an atom's unless the density has a maximum there.", "The values leave out spin–orbit coupling.", "The remaining notes are on the crystal's structure and ground state.", "r²SCAN can give a metal moments that are too large, or that the real one lacks, and can choose the wrong order."], "caution": "The crystal's structure or ground state is in some doubt; see the notes after the results.", "values": {"mean_charges_e": {"Fe": 0.98, "Pt": -0.52, "Cu": 0.37}, "mean_basin_volumes_Å3": {"Fe": 9.4, "Pt": 17.2, "Cu": 10.2}}, "structure": {"cell": {"a": 3.918, "c": 7.075}, "sites": [["Fe", "1a", 0, 0, 0], ["Pt", "4i", 0, 0.5, 0.2483], ["Cu", "1b", 0, 0, 0.5], ["Cu", "1c", 0.5, 0.5, 0], ["Cu", "1d", 0.5, 0.5, 0.5]], "relaxed_in": "r²SCAN", "starting_structure": "a calculated one from the Alexandria database"}, "ground_state": {"method": "r²SCAN", "program": "our DFT code", "energy_above_hull_meV_per_atom": 0, "magnetic_order": "ferromagnetic"}, "notes_on_the_results": {"notes": ["The remaining notes are on the crystal's structure and ground state.", "The crystal's relaxation moved far from the starting structure.", "The crystal's relaxation began in space group Pmma with 16 atoms in the primitive cell, and ended within 0.03 Å of the higher symmetry of space group P4/mmm."]}, "run_times": {"this_property": ["Our DFT code, r²SCAN single point with Bader charges (16 atoms, 400 k-points, spin-polarised): 98 s on 16 vCPUs (Intel Xeon)."]}}